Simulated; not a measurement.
{"formula": "Sc2TiAuO", "space_group": "P4/mmm", "property": "optical response and colour of a metal", "method": {"name": "r²SCAN", "program": "dft", "known_error": "In our tests on 21 metals, its reflectance near 633 nm missed the measured one by 4 percentage points in the median, but by 19 to 28 in copper, TiN and AuAl₂, and in an earlier test by 38 in VN."}, "notes": ["The spectrum is that of independent particles, without local fields or spin–orbit coupling. The free electrons' damping isn't calculated, but taken as 0.1 eV. The transitions between bands are smeared by 0.1 eV, and their lifetimes, which would smooth peaks and dips, are left out.", "A reflectance is a flat surface's at normal incidence, and the colour is that of its mirror reflection in daylight. They and ε are means over polarisations. The film is free-standing and has that mean ε, and the sunlight is AM1.5G. The sphere is far smaller than the wavelength, and a value for a range is a mean over photon energy.", "r²SCAN puts the filled d bands of Au too high, so any transitions from them begin too low, in a true metal by some tenths of an eV. These are the figures of the magnetic order that is given, and can change much with that order. The plasma energy and colour can be far off if the moments are false.", "The lowest plasmon is taken as the first energy at which ε₁ rises through zero with an ε₂ under 2, or under 5 if that zero is sharp. The strongest peak of energy loss can lie far higher. Over 8 eV ε₁ often grazes zero, so the plasmon can be many eV wide, and another zero could have counted. Its energy hasn't been tested against measurement."], "caution": "The crystal's structure or ground state is in some doubt; see the notes after the results.", "structure": {"cell": {"a": 4.331, "c": 4.167}, "sites": [["Sc", "2e", 0, 0.5, 0.5], ["Ti", "1a", 0, 0, 0], ["Au", "1c", 0.5, 0.5, 0], ["O", "1b", 0, 0, 0.5]], "relaxed_in": "r²SCAN", "starting_structure": "a calculated one from the Alexandria database"}, "values": {"unscreened_plasma_energy_of_free_electrons_eV": 2.32, "least_unscreened_plasma_energy_over_polarisations_eV": 1.98, "polarisation_of_plasmon_and_onset": "along c", "lowest_plasmon_eV": 8.86, "interband_onset_eV": null, "reflectance_percent": {"450 nm": 51, "550 nm": 55, "633 nm": 51, "650 nm": 51}, "permittivity_at_633_nm": {"ε1": 3.9, "ε2": 20}, "interband_ε2": {"0.5 eV": 37, "0.75 eV": 32, "1 eV": 25, "1.25 eV": 21, "1.5 eV": 20, "2 eV": 21, "3 eV": 7.9, "5 eV": 9.2}, "colour_CIELAB": {"L*": 78, "a*": -2, "b*": 4, "C*": 4}, "sunlight_absorbed_by_an_opaque_piece_percent": 48, "daylight_through_a_10_nm_film_percent": 25, "width_of_hyperbolic_range_eV": 0.0, "absorption_of_a_small_sphere_in_water_um2_per_um3": {"400 to 700 nm": 20, "700 to 1350 nm": 5.5}, "mean_interband_ε2_from_800_to_2500_nm": 27}, "ground_state": {"method": "r²SCAN", "program": "dft", "energy_above_hull_meV_per_atom": 63, "magnetic_order": "antiferromagnetic"}, "notes_on_the_results": {"notes": ["The free electrons' plasma energy is 2.32 eV (2.0 across c and 2.9 along c). The plasmon is given for light polarised along c, where the crystal conducts best. That polarisation's ε₁ first rises through zero at 1.11 eV, but with an ε₂ of 18 that is too damped to count as a plasmon. The lowest zero that is sharp, or has little loss, is the plasmon at 8.86 eV. By axis, the lowest plasmons are: 7.83 eV (a zero at 0.30 eV is too damped) across c and none under 8 eV (a zero at 1.11 eV is too damped) along c.", "Up to 8 eV, the mean ε₂ of the transitions between bands has a local peak of 9.5 at 5.0 eV. For light polarised along c, the ε₂ of the transitions between bands is already over 1 at 0.3 eV, the lowest energy that is looked at, so no onset is given. A clear window, in which it stays under 1 just above the plasmon, is looked for only where the plasmon lies under 5 eV.", "Between 0.5 and 5 eV, a small sphere of it in water absorbs with its most prominent peak at 3.08 eV, where its cross-section for each volume is 41 μm² per μm³ and ε is −1.8 + 5.5i for the polarisation that absorbs most. By 5 eV that cross-section has risen further, to 49. The sphere's plasmon needs ε₁ near −3.5 and a small ε₂.", "From 0.31 eV to 1.11 eV, ε₁ is negative for one polarisation and positive for another, and that is the widest of several such stretches. But to count as hyperbolic it has to be larger in size than ε₂ in both, and no such range is 0.05 eV wide. Within that stretch it comes nearest at 0.39 eV, where ε is 21 + 25i across c and −54 + 69i along c.", "The remaining notes are on the crystal's structure and ground state.", "Only some starts reach its moments, and DFT often gives such a metal moments that the real one lacks, so this one's may not be real."]}, "run_times": {"this_property": ["r²SCAN single point with independent-particle optics (10 atoms, 8×8×8 k-mesh, 138 bands, k·p interpolation between the k-points, spin-polarised): 2.9 min on 4 vCPUs (Intel Xeon)."]}}